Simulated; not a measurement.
{"material": "amorphous Mg₀.₉Zr₀.₁O₁.₁ on GaN", "family": "amorphous insulators on GaN and silicon carbide", "design": {"channel": "GaN", "host": "Mg", "guest": "Zr", "share": 0.1, "nitrogen": 0}, "what": "one cell of amorphous Mg₀.₉Zr₀.₁O₁.₁", "formula": "Mg54Zr6O66", "method": "Quenched from the melt with the learned potential PET-MAD, which also gave the vibrations, and relaxed with its cell in r²SCAN (our DFT code). The gap with vibrations is from one snapshot, so its difference from the gap at rest is noisy. A gap is at Γ. It passes over one filled level for every 20 anions, and up to as many empty ones that are spread over fewer than ten atoms. The optical permittivity is from r²SCAN in VASP.", "check_against_measurements": {"summary": "Barriers for holes were compared with 18 photoemission values from three groups, mostly of simple oxides on GaN. A change of insulator within one group's values was 0.63 eV off, against 1.03 eV for predicting no change, but among the metal oxides alone it was hardly better than predicting no change. Barriers for electrons failed the same check (1.6 eV off, no better than no change), and oxynitrides, the interface's own dipole and the other properties are unchecked.", "properties": {"barrier for holes": {"bar": "missed, with an error in a change of 0.63 eV, where 0.5 was allowed and predicting no change gives 1.03", "least_change_taken_as_resolved": "0.65 eV"}}, "failed": {"barrier for electrons": "an error in a change of 1.63 eV, against a bar of 0.50 and 1.60 for predicting no change"}}, "caveats": ["The hybrid's gaps of these glasses can miss those of real films by about 2 eV either way. Silica's is 9.9 eV against a measured 8.9 (Afanas'ev and Stesmans, 2000), and MgO's barriers on GaN are 2.3 eV for holes and 0.1 for electrons, against a measured 1.2 and 2.8 (Supardan and colleagues, 2019)."], "caution": "Some of these results are doubtful; see the notes after them.", "quench_ps": 13.8, "partly_crystallised": false, "density_g_cm3": 3.193, "optical_permittivity_zz": 3.068, "gap_ev": {"r2scan": 3.57, "hse06": 4.539, "dielectric_dependent_pbe0": 5.98, "dielectric_dependent_pbe0_with_vibrations": 5.64}, "cations": {"Mg": {"anions_around": 4.481, "median_bond_angstrom": 2.014}, "Zr": {"anions_around": 6.167, "median_bond_angstrom": 2.101}}, "largest_force_left_ev_angstrom": 0.015, "structure_from_learned_potential": {"lattice_angstrom": [[11.512, 0.0, 0.0], [0.0, 11.512, 0.0], [0.0, 0.0, 11.512]], "sites_fractional": [["Mg", 0.0628, 0.5541, 0.4565], ["O", 0.9218, 0.4619, 0.4172], ["O", 0.8768, 0.701, 0.4813], ["O", 0.5685, 0.0752, 0.9364], ["O", 0.6344, 0.9748, 0.6912], ["Mg", 0.8136, 0.9464, 0.696], ["Zr", 0.2408, 0.1281, 0.6705], ["Mg", 0.8318, 0.5847, 0.3503], ["O", 0.5327, 0.4977, 0.689], ["Mg", 0.1388, 0.2211, 0.3542], ["Mg", 0.9275, 0.3702, 0.2718], ["O", 0.3987, 0.2426, 0.0404], ["O", 0.2273, 0.1301, 0.4772], ["Mg", 0.2091, 0.9607, 0.4725], ["O", 0.2439, 0.4385, 0.9143], ["Mg", 0.5488, 0.249, 0.9456], ["Mg", 0.2471, 0.8434, 0.9741], ["O", 0.9336, 0.238, 0.6356], ["Mg", 0.5842, 0.0112, 0.2318], ["Mg", 0.2828, 0.5705, 0.0186], ["Mg", 0.3075, 0.154, 0.151], ["Mg", 0.6675, 0.1038, 0.8009], ["O", 0.6217, 0.7799, 0.9646], ["Mg", 0.3898, 0.6698, 0.204], ["Mg", 0.0542, 0.1791, 0.1237], ["O", 0.9399, 0.0295, 0.1512], ["O", 0.7163, 0.7221, 0.6998], ["Mg", 0.5899, 0.8228, 0.6433], ["Mg", 0.7268, 0.7595, 0.4348], ["O", 0.1637, 0.1036, 0.229], ["Mg", 0.0881, 0.4004, 0.0073], ["O", 0.2844, 0.8708, 0.3508], ["Zr", 0.5255, 0.528, 0.3633], ["O", 0.0432, 0.9751, 0.4366], ["O", 0.7172, 0.2562, 0.8579], ["O", 0.1479, 0.3807, 0.4391], ["O", 0.7719, 0.4513, 0.7178], ["Mg", 0.3169, 0.8322, 0.7266], ["Mg", 0.9903, 0.3454, 0.5163], ["Zr", 0.6392, 0.7721, 0.1474], ["Mg", 0.673, 0.9494, 0.9673], ["O", 0.383, 0.868, 0.8758], ["Zr", 0.3924, 0.1672, 0.4081], ["Mg", 0.298, 0.272, 0.9071], ["Mg", 0.8852, 0.5989, 0.061], ["O", 0.6097, 0.8625, 0.4794], ["O", 0.2678, 0.7352, 0.104], ["O", 0.8393, 0.5096, 0.1957], ["O", 0.8032, 0.0319, 0.5476], ["O", 0.025, 0.8086, 0.2511], ["O", 0.3679, 0.2468, 0.5891], ["O", 0.1737, 0.2906, 0.6972], ["Mg", 0.0878, 0.9071, 0.7419], ["Mg", 0.4389, 0.3615, 0.1553], ["O", 0.1251, 0.2142, 0.9725], ["O", 0.4284, 0.0759, 0.2514], ["O", 0.921, 0.66, 0.8111], ["O", 0.3196, 0.2828, 0.2854], ["Mg", 0.1493, 0.4397, 0.7692], ["O", 0.1345, 0.7154, 0.5186], ["Mg", 0.4865, 0.7401, 0.8613], ["O", 0.9648, 0.2095, 0.3793], ["Mg", 0.7157, 0.4192, 0.8852], ["Mg", 0.8458, 0.1227, 0.2707], ["Mg", 0.2599, 0.3832, 0.5641], ["O", 0.4337, 0.5978, 0.9307], ["Mg", 0.6578, 0.2541, 0.3305], ["Mg", 0.8763, 0.8505, 0.1867], ["O", 0.0633, 0.5961, 0.0344], ["Mg", 0.9243, 0.9476, 0.9821], ["O", 0.2332, 0.9466, 0.6397], ["O", 0.689, 0.0847, 0.3424], ["O", 0.7625, 0.7447, 0.2685], ["O", 0.4522, 0.3165, 0.8045], ["O", 0.4981, 0.8483, 0.2231], ["O", 0.3435, 0.5037, 0.1702], ["O", 0.0891, 0.0795, 0.7591], ["Mg", 0.2111, 0.433, 0.2711], ["O", 0.1554, 0.5917, 0.31], ["Mg", 0.7866, 0.2831, 0.7006], ["Mg", 0.4118, 0.0246, 0.9297], ["Mg", 0.4179, 0.592, 0.5978], ["Mg", 0.2387, 0.7124, 0.3911], ["O", 0.0448, 0.5152, 0.6397], ["O", 0.8036, 0.9832, 0.865], ["O", 0.6611, 0.5876, 0.4532], ["Mg", 0.57, 0.5562, 0.0189], ["Mg", 0.8848, 0.7118, 0.6538], ["O", 0.4515, 0.0171, 0.4832], ["Mg", 0.3964, 0.4814, 0.8138], ["O", 0.0822, 0.9042, 0.931], ["O", 0.2829, 0.5214, 0.6765], ["Mg", 0.6791, 0.5647, 0.6362], ["O", 0.4109, 0.6697, 0.3866], ["O", 0.4378, 0.4503, 0.4909], ["O", 0.2888, 0.9986, 0.0496], ["Mg", 0.1545, 0.6441, 0.6663], ["Mg", 0.9259, 0.5003, 0.7604], ["O", 0.7387, 0.5666, 0.9679], ["Mg", 0.3367, 0.9283, 0.199], ["O", 0.5745, 0.3892, 0.2681], ["O", 0.1761, 0.7502, 0.7955], ["Mg", 0.0687, 0.9705, 0.2668], ["O", 0.0033, 0.3916, 0.8577], ["Zr", 0.6335, 0.0567, 0.5231], ["Mg", 0.9515, 0.101, 0.5162], ["Zr", 0.5147, 0.3237, 0.6365], ["Mg", 0.9992, 0.82, 0.4805], ["Mg", 0.1672, 0.0598, 0.9222], ["Mg", 0.1112, 0.685, 0.1766], ["O", 0.5554, 0.6175, 0.1826], ["Mg", 0.0284, 0.2362, 0.7849], ["O", 0.7036, 0.9378, 0.1341], ["O", 0.5518, 0.2305, 0.4589], ["Mg", 0.039, 0.7242, 0.9117], ["Mg", 0.7702, 0.7129, 0.8807], ["O", 0.8725, 0.7782, 0.0267], ["O", 0.3109, 0.1146, 0.8288], ["O", 0.5956, 0.3918, 0.0273], ["Mg", 0.454, 0.8559, 0.4044], ["O", 0.4494, 0.7389, 0.68], ["O", 0.0739, 0.3458, 0.178], ["O", 0.788, 0.2734, 0.2228], ["O", 0.9543, 0.8624, 0.653], ["O", 0.6436, 0.2019, 0.65], ["Mg", 0.7119, 0.4054, 0.1521]]}, "structure_after_r2scan": {"lattice_angstrom": [[11.661, -0.095, 0.086], [-0.095, 11.757, -0.019], [0.086, -0.019, 11.064]], "sites_fractional": [["Mg", 0.0356, 0.5831, 0.461], ["O", 0.9236, 0.4602, 0.4198], ["O", 0.8841, 0.692, 0.4749], ["O", 0.5652, 0.0771, 0.9387], ["O", 0.6408, 0.9751, 0.6942], ["Mg", 0.8189, 0.959, 0.6936], ["Zr", 0.2389, 0.1266, 0.6689], ["Mg", 0.8216, 0.5693, 0.3488], ["O", 0.5365, 0.4957, 0.6899], ["Mg", 0.1447, 0.2166, 0.3566], ["Mg", 0.9272, 0.3642, 0.2738], ["O", 0.3891, 0.2424, 0.0364], ["O", 0.2338, 0.1189, 0.4729], ["Mg", 0.2064, 0.954, 0.4712], ["O", 0.2427, 0.4441, 0.9261], ["Mg", 0.5384, 0.2484, 0.9429], ["Mg", 0.2442, 0.8359, 0.9692], ["O", 0.9427, 0.248, 0.6387], ["Mg", 0.5805, 0.0024, 0.2351], ["Mg", 0.2948, 0.5708, 0.0306], ["Mg", 0.3078, 0.1446, 0.1489], ["Mg", 0.674, 0.1108, 0.8055], ["O", 0.6234, 0.7828, 0.9544], ["Mg", 0.3954, 0.6824, 0.2157], ["Mg", 0.0567, 0.1973, 0.1241], ["O", 0.9308, 0.0186, 0.1516], ["O", 0.7161, 0.7171, 0.6919], ["Mg", 0.5966, 0.8245, 0.6441], ["Mg", 0.728, 0.7474, 0.4343], ["O", 0.1581, 0.1084, 0.2202], ["Mg", 0.0815, 0.4317, 0.016], ["O", 0.2914, 0.8603, 0.3568], ["Zr", 0.5211, 0.5215, 0.3535], ["O", 0.0449, 0.9818, 0.4396], ["O", 0.7175, 0.2634, 0.8613], ["O", 0.1567, 0.3659, 0.443], ["O", 0.7754, 0.4515, 0.7103], ["Mg", 0.3197, 0.8307, 0.7238], ["Mg", 0.007, 0.3656, 0.5308], ["Zr", 0.6428, 0.7704, 0.1419], ["Mg", 0.6684, 0.9511, 0.9614], ["O", 0.387, 0.8644, 0.877], ["Zr", 0.3967, 0.1608, 0.4071], ["Mg", 0.2858, 0.2719, 0.9008], ["Mg", 0.8766, 0.6032, 0.0624], ["O", 0.6202, 0.8599, 0.473], ["O", 0.269, 0.7303, 0.1085], ["O", 0.837, 0.4988, 0.1904], ["O", 0.8073, 0.0484, 0.5459], ["O", 0.0227, 0.8139, 0.2629], ["O", 0.3696, 0.2428, 0.5866], ["O", 0.1872, 0.2916, 0.7154], ["Mg", 0.0867, 0.9086, 0.7339], ["Mg", 0.4301, 0.3555, 0.1581], ["O", 0.1172, 0.2064, 0.9627], ["O", 0.4278, 0.0676, 0.2453], ["O", 0.9195, 0.658, 0.8092], ["O", 0.325, 0.2734, 0.2859], ["Mg", 0.1515, 0.4413, 0.7736], ["O", 0.1265, 0.7271, 0.5279], ["Mg", 0.4853, 0.738, 0.8605], ["O", 0.9687, 0.2046, 0.3609], ["Mg", 0.6991, 0.4245, 0.8739], ["Mg", 0.8421, 0.1205, 0.2644], ["Mg", 0.2715, 0.3825, 0.5641], ["O", 0.4365, 0.5973, 0.9334], ["Mg", 0.6559, 0.2506, 0.3211], ["Mg", 0.877, 0.8485, 0.1879], ["O", 0.051, 0.6061, 0.0417], ["Mg", 0.921, 0.953, 0.9797], ["O", 0.2368, 0.9451, 0.6428], ["O", 0.6861, 0.0857, 0.3372], ["O", 0.7661, 0.7352, 0.2608], ["O", 0.4471, 0.3175, 0.8018], ["O", 0.4964, 0.8402, 0.2227], ["O", 0.3544, 0.5061, 0.1915], ["O", 0.085, 0.0803, 0.7476], ["Mg", 0.2066, 0.4372, 0.2837], ["O", 0.151, 0.5939, 0.321], ["Mg", 0.7912, 0.2857, 0.6975], ["Mg", 0.4106, 0.0206, 0.9268], ["Mg", 0.424, 0.5927, 0.593], ["Mg", 0.242, 0.7073, 0.4061], ["O", 0.0503, 0.5133, 0.638], ["O", 0.804, 0.9989, 0.8667], ["O", 0.6614, 0.5797, 0.4449], ["Mg", 0.5658, 0.5517, 0.0252], ["Mg", 0.8833, 0.7171, 0.6524], ["O", 0.4628, 0.0138, 0.4829], ["Mg", 0.397, 0.4798, 0.8152], ["O", 0.0773, 0.9055, 0.9281], ["O", 0.2855, 0.5247, 0.6775], ["Mg", 0.681, 0.561, 0.6305], ["O", 0.4117, 0.665, 0.405], ["O", 0.4367, 0.4442, 0.4901], ["O", 0.285, 0.9901, 0.0498], ["Mg", 0.1578, 0.643, 0.6713], ["Mg", 0.9262, 0.5004, 0.7619], ["O", 0.7303, 0.5683, 0.9675], ["Mg", 0.3413, 0.9207, 0.1991], ["O", 0.5766, 0.3856, 0.2623], ["O", 0.1793, 0.7492, 0.8038], ["Mg", 0.0602, 0.9805, 0.262], ["O", 0.0056, 0.3984, 0.8635], ["Zr", 0.6369, 0.0601, 0.5233], ["Mg", 0.9566, 0.1127, 0.5146], ["Zr", 0.5158, 0.3221, 0.6319], ["Mg", 0.9971, 0.8255, 0.4658], ["Mg", 0.166, 0.0543, 0.9265], ["Mg", 0.1094, 0.6901, 0.186], ["O", 0.5545, 0.6218, 0.1871], ["Mg", 0.0344, 0.2375, 0.7979], ["O", 0.6986, 0.9326, 0.1344], ["O", 0.553, 0.2292, 0.4556], ["Mg", 0.0301, 0.7308, 0.9148], ["Mg", 0.7664, 0.7099, 0.8755], ["O", 0.8689, 0.7801, 0.021], ["O", 0.3091, 0.1092, 0.8295], ["O", 0.5866, 0.3919, 0.0208], ["Mg", 0.4586, 0.8504, 0.4148], ["O", 0.453, 0.7405, 0.6743], ["O", 0.0777, 0.3582, 0.1776], ["O", 0.7887, 0.2693, 0.2144], ["O", 0.9476, 0.8655, 0.6513], ["O", 0.6447, 0.204, 0.6506], ["Mg", 0.7145, 0.3959, 0.1384]]}, "notes_on_the_results": {"known_limit": "Against 12 measured cases on GaN and SiC, ten of this method's conduction edges were within about 0.8 eV, as often high as low. MgO's was about 3 eV too low, and that of an oxide of Al and Ti 1.5 eV too high. So a change in the barrier for electrons between insulators was no better than predicting none. "}, "run_times": ["r²SCAN and HSE06 on the channel's crystal in our DFT code (4 atoms): 11 s on 16 vCPUs (Intel Xeon).", "melt, quench and vibrations of the glass with PET-MAD, 6 runs (126 atoms): 2,578 to 4,205 s each on 4 vCPUs (AMD EPYC).", "r²SCAN relaxation of the glass in our DFT code, 6 runs (126 atoms): 123 to 286 s each on 16 vCPUs (AMD EPYC, Intel Xeon).", "levels of the glass in our DFT code, once with HSE06 and twice with dielectric-dependent PBE0, 6 runs (126 atoms): 261 to 493 s each on 16 vCPUs (AMD EPYC, Intel Xeon).", "melt and quench of the insulator on the channel with PET-MAD, 10 runs (309 atoms): 656 to 2,482 s each on 16 vCPUs (AMD EPYC, Intel Xeon).", "r²SCAN relaxation of the stack in our DFT code, 10 runs (399 atoms): 329 to 1,245 s each on 16 vCPUs (AMD EPYC, Intel Xeon)."]}